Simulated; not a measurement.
{"formula": "Zr2Ti3S2", "space_group": "C2/m", "property": "plasma frequency and Fermi velocity", "method": {"name": "r²SCAN", "program": "The DFT code and BoltzTraP2 26.3.1", "known_error": "In our tests on 28 metals, its plasma frequencies missed the measured ones by 13% in the median and were mostly too high, most of all in the magnets Fe and FeSn, at 1.7 and 2.6 times the measured."}, "notes": ["BoltzTraP2 interpolated the bands from 3711 irreducible k-points. The sums over the Fermi surface are at 300 K, without spin–orbit coupling. The plasma frequency is Drude's, unscreened. All electrons are taken to have one mean free path λ, which isn't calculated. Correlations that make electrons heavier are left out."], "values": {"plasma_frequency_eV": 2.72, "rms_fermi_velocity_1e5_m_per_s": 2.91, "resistivity_times_mean_free_path_1e-16_ohm_m2": 20.8, "lowest_plasma_frequency_eV": 2.38, "highest_plasma_frequency_eV": 3.21, "resistivity_times_mean_free_path_along_best_axis_1e-16_ohm_m2": 15.3, "resistivity_times_mean_free_path_along_worst_axis_1e-16_ohm_m2": 26.1}, "structure": {"cell": {"a": 9.779, "b": 3.515, "c": 7.286, "beta": 113.43}, "sites": [["Zr", "4i", 0.3646, 0, 0.2044], ["Ti", "2a", 0, 0, 0], ["Ti", "4i", 0.1278, 0, 0.4433], ["S", "4i", 0.3426, 0, 0.777]], "relaxed_in": "r²SCAN", "starting_structure": "a calculated one from the Alexandria database"}, "ground_state": {"method": "r²SCAN", "program": "dft", "energy_above_hull_meV_per_atom": 67, "magnetic_order": "none"}, "notes_on_the_results": {"notes": ["The plasma frequency is 3.21 eV at 15° from c, 2.51 along b and 2.38 at 15° from the normal to the bc plane, with a root mean square of 2.72. On their own k-mesh, these sums have 0.55 states per eV and atom at the Fermi level.", "The resistivity times λ is 15.3 × 10⁻¹⁶ Ω m² at 16° from c, 24.6 along b and 26.1 at 16° from the normal to the bc plane, with a harmonic mean of 20.8."]}, "run_times": {"this_property": ["r²SCAN single point with band energies, 8 runs (7 atoms, 432 k-points): from 10 s (bands at 320 k-points) to 24 s (bands at 1,856 k-points) on 16 vCPUs (Intel Xeon), summing to 2.3 min.", "BoltzTraP2, band interpolation and Boltzmann transport, 3 runs (7 atoms, 5 bands): from 3 s (198 irreducible k-points) to 8 s (1,411 irreducible k-points) on 4 vCPUs (AMD EPYC), summing to 14 s.", "BoltzTraP2, band interpolation and Boltzmann transport (7 atoms, 5 bands, 3,711 irreducible k-points): 26 s on 32 vCPUs (AMD EPYC).", "Together these used 51 vCPU-minutes."]}}